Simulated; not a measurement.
{"formula": "LuPO4", "space_group": "I4_1/amd", "property": "the elastic constants, and the bulk, shear and Young's moduli, in a hybrid", "method": {"name": "small strains in a hybrid, starting from the crystal as relaxed in r²SCAN0", "program": "dft", "run_in": "r²SCAN0", "as_run": ["The DFT code strained the relaxed crystal in r²SCAN0. Its stresses are corrected for a coarse k-mesh by runs of r²SCAN."], "in_general": "The crystal is strained slightly along each independent direction, in the hybrid that relaxed it and its own magnetic order. Each cell's atoms are relaxed on a coarse k-mesh, and r²SCAN's change of stress on a fine one corrects for that, except in a magnetic or correlated insulator, or where a strain nearly closes r²SCAN's gap. The moduli are Hill's means at 0 K. The DFT code relaxes the crystal and each strained cell's atoms, and gives the stresses. Our own scripts combine them and fit the constants."}, "notes": ["The DFT code strained the relaxed crystal in r²SCAN0. Its stresses are corrected for a coarse k-mesh by runs of r²SCAN."], "caution": "Some of these results are doubtful; see the notes after them.", "values": {"bulk_modulus_in_GPa": 168, "shear_modulus_in_GPa": 78, "Young's_modulus_in_GPa": 203}, "structure": {"origin_choice": 2, "cell": {"a": 6.775, "c": 5.932}, "sites": [["Lu", "4a", 0, 0.75, 0.125], ["P", "4b", 0, 0.25, 0.375], ["O", "16h", 0, 0.074, 0.2137]], "relaxed_in": "r²SCAN0", "starting_structure": "a measured one from the Crystallography Open Database"}, "notes_on_the_results": {"notes": ["Elastic constants in GPa (atoms relaxed under strains of about 1%, x along a and y in the plane of a and b): C₁₁ = 316, C₁₂ = 33.6, C₁₃ = 110, C₃₃ = 416, C₄₄ = 89.9, C₆₆ = 23.7.", "A polycrystal, by Hill's mean: bulk modulus 168 GPa, shear modulus 78.1 GPa, Young's modulus 203 GPa, Poisson's ratio 0.30. The crystal is so anisotropic that the mean is only a rough guide, since Reuss's and Voigt's bounds put the shear modulus between 62.4 and 93.7 GPa.", "Held at r²SCAN0's lattice and not its own, and with its atoms relaxed, r²SCAN gives a bulk modulus of 171 GPa and a shear modulus of 77.0 GPa."]}, "run_times": {"this_calculation": ["r²SCAN relaxation in a fixed cell for the elastic constants, 3 runs (12 atoms, 5×5×5 k-mesh, 4 steps): 9 to 21 s each on 4 vCPUs, summing to 42 s.", "r²SCAN relaxation in a fixed cell for the elastic constants, 2 runs (12 atoms, 5×5×5 k-mesh, 5 steps): 6 s each on 16 vCPUs (AMD EPYC).", "r²SCAN0 relaxation in a fixed cell for the elastic constants, 4 runs (12 atoms, 3×3×3 k-mesh): from 9 s (2 steps) to 15 s (3 steps) on 16 vCPUs (AMD EPYC), summing to 47 s.", "r²SCAN single point for the elastic constants, 8 runs (12 atoms): from 4 s (3×3×3 k-mesh) to 9 s (5×5×5 k-mesh) on 4 vCPUs, summing to 45 s.", "Together these used 22 vCPU-minutes."]}}